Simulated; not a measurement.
{"formula": "MnInBr2Cl", "space_group": "P2_1/m", "property": "effective masses", "method": {"name": "r²SCAN+U+rVV10 without spin–orbit coupling or phonons, as the bare bands' conductivity masses, averaged over each edge's carriers at 300 K", "program": "The DFT code and BoltzTraP2 26.3.1"}, "notes": ["A carrier's mass is the harmonic mean over directions.", "The distance to the next band is the least at one k-point, among the states within 0.1 eV of the edge.", "Spin–orbit coupling on its heavy atoms can change the masses markedly.", "The moments are held in their order, which a real crystal may have lost at 300 K. Another order, even of nearly the same energy, can halve or double a heavy mass.", "These masses can depend strongly on the U, and with the same U two codes differed by a quarter in one of our tests. Real carriers in such a crystal may hop as small polarons, which are left out.", "The remaining notes are on the crystal's structure and ground state.", "In our tests on five chlorides and bromides, the gap in r²SCAN with a U was up to 1.5 eV too narrow.", "r²SCAN+U+rVV10 can choose the wrong magnetic order, or give one to a crystal that really has none."], "caution": "Some of these results are doubtful; see the notes after them.", "structure": {"cell": {"a": 8.622, "b": 3.933, "c": 8.91, "beta": 104.28}, "sites": [["Mn", "2e", 0.1761, 0.25, 0.1399], ["In", "2e", 0.6434, 0.25, 0.3251], ["Br", "2e", 0.0322, 0.25, 0.8266], ["Br", "2e", 0.6328, 0.25, 0.9106], ["Cl", "2e", 0.3207, 0.25, 0.4166]], "relaxed_in": "r²SCAN+U+rVV10 (U = 1.7 eV on Mn)", "starting_structure": "a calculated one from the Alexandria database"}, "values": {"electron_mass_mₑ": 1.1, "electron_masses_by_direction_mₑ": {"along b": 0.52, "at 8° from [10−1]": 2.0, "at 10° from [101]": 2.6}, "electron_mass_within_layers_mₑ": 0.87, "electron_density_of_states_mass_mₑ": 1.8, "effective_density_of_conduction_states_at_300_K_per_cm3": 6.2e+19, "distance_to_the_next_conduction_band_of_its_spin_eV": 0.0, "hole_mass_mₑ": 6.4, "hole_masses_by_direction_mₑ": {"along b": 5.0, "along c": 5.3, "normal to the bc plane": 13}, "hole_mass_within_layers_mₑ": 6.2, "hole_density_of_states_mass_mₑ": 6.5, "effective_density_of_valence_states_at_300_K_per_cm3": 4.2e+20, "distance_to_the_next_valence_band_of_its_spin_eV": 0.0}, "ground_state": {"method": "r²SCAN+U+rVV10", "program": "dft", "energy_above_hull_meV_per_atom": 45, "magnetic_order": "antiferromagnetic"}, "notes_on_the_results": {"notes": ["The magnetic cell is twice as large as the crystal's primitive cell. That folds the bands, so the next band can be the same one, brought from another wavevector."], "on_the_method": {"known_error": "We have no test on magnets or on bands as narrow as its holes', whose masses depend strongly on the functional and the U, and whose real carriers often hop as small polarons."}}, "run_times": {"this_property": ["r²SCAN+U+rVV10 single point with band energies, 7 runs (20 atoms, 80 k-points, spin-polarised): from 18 s (bands at 42 k-points) to 2.4 min (bands at 320 k-points) on 16 vCPUs, summing to 6.8 min.", "BoltzTraP2, band interpolation and Boltzmann transport (20 atoms, 18 bands, 542 irreducible k-points): 25 s on 4 vCPUs (Intel Xeon).", "Together these used 1.8 vCPU-hours."]}}